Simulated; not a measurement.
{"formula": "C10H11NOS", "space_group": "P-1", "property": "effective masses", "method": {"name": "r²SCAN+rVV10 without spin–orbit coupling or phonons, as the bare bands' conductivity masses, averaged over each edge's carriers at 300 K", "program": "The DFT code and BoltzTraP2 26.3.1"}, "notes": ["A carrier's mass is the harmonic mean over directions.", "The distance to the next band is the least at one k-point, among the states within 0.1 eV of the edge.", "Coordinates of k are in the reciprocal axes of the conventional cell.", "The remaining notes are on the crystal's structure and ground state.", "In a crystal of molecules, the gap in r²SCAN+rVV10 was typically 35 to 45% narrower than by G₀W₀ in our tests."], "structure": {"cell": {"a": 6.163, "b": 8.013, "c": 8.93, "alpha": 84.14, "beta": 79.37, "gamma": 77.98}, "sites": [["C", "2i", 0.0013, 0.3821, 0.171], ["C", "2i", -0.0061, 0.1304, 0.7898], ["C", "2i", 0.0123, 0.1917, 0.6335], ["C", "2i", 0.0439, 0.7161, 0.6741], ["C", "2i", 0.1818, 0.7035, 0.3995], ["C", "2i", 0.2139, 0.8126, 0.1274], ["C", "2i", 0.2119, 0.617, 0.5523], ["C", "2i", 0.2167, 0.1463, 0.5143], ["C", "2i", 0.2435, 0.3018, 0.1062], ["C", "2i", 0.347, 0.2268, 0.2454], ["H", "2i", 0.0112, 0.4827, 0.812], ["H", "2i", 0.1034, 0.8322, 0.6874], ["H", "2i", 0.12, 0.6282, 0.9005], ["H", "2i", 0.131, 0.0467, 0.8364], ["H", "2i", 0.1861, 0.4849, 0.5588], ["H", "2i", 0.2763, 0.837, 0.0073], ["H", "2i", 0.2527, 0.1966, 0.0344], ["H", "2i", 0.2587, 0.0075, 0.5034], ["H", "2i", 0.3397, 0.3921, 0.0399], ["H", "2i", 0.3643, 0.1795, 0.5472], ["H", "2i", 0.3808, 0.6129, 0.5759], ["O", "2i", 0.4536, 0.8358, 0.7519], ["N", "2i", 0.181, 0.2356, 0.3684], ["S", "2i", 0.3874, 0.6832, 0.24]], "relaxed_in": "r²SCAN+rVV10", "starting_structure": "a measured one from the Crystallography Open Database"}, "values": {"electron_mass_mₑ": 3.3, "electron_masses_by_direction_mₑ": {"at 5° from a": 1.6, "at 5° from the normal to the ac plane": 4.0, "at 4° from the normal to the ab plane": 38}, "electron_density_of_states_mass_mₑ": 4.2, "effective_density_of_conduction_states_at_300_K_per_cm3": 2.2e+20, "conduction_bottom_at": "zone-boundary point k = (0.5, 0, 0)", "distance_to_the_next_conduction_band_eV": 0.17, "hole_mass_mₑ": 7.1, "hole_masses_by_direction_mₑ": {"at 6° from b": 3.2, "at 25° from [10−1]": 15, "at 9° from [101]": 27}, "hole_density_of_states_mass_mₑ": 7.8, "effective_density_of_valence_states_at_300_K_per_cm3": 5.5e+20, "valence_top_at": "zone-boundary point k = (0, 0, 0.5)", "distance_to_the_next_valence_band_eV": 0.12}, "ground_state": {"method": "r²SCAN+rVV10", "program": "dft", "energy_above_hull_meV_per_atom": 152, "magnetic_order": "none"}, "notes_on_the_results": {"notes": ["The remaining notes are on the crystal's structure and ground state.", "Its volume ends 8% smaller than in the measured structure from which it began. The calculation leaves out thermal and zero-point expansion."], "on_the_method": {"known_error": "We have no test on crystals of molecules or on bands as narrow as its electrons' and holes', whose masses depend strongly on the functional, and whose real carriers often hop as small polarons."}}, "run_times": {"this_property": ["r²SCAN+rVV10 single point with band energies, 5 runs (48 atoms, 24 k-points): from 14 s (bands at 71 k-points) to 26 s (bands at 320 k-points) on 16 vCPUs (AMD EPYC), summing to 1.8 min.", "BoltzTraP2, band interpolation and Boltzmann transport (48 atoms, 6 bands, 423 irreducible k-points): 5 s on 4 vCPUs (AMD EPYC).", "Together these used 29 vCPU-minutes."]}}